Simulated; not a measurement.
{"series": "recombinative desorption, as the reaction changes (crystal: Si; face: (001)-2×1; cover of the other sites: none; site: the two atoms of one dimer; top layers: with its top three layers of Ge)", "what_changes": "the reaction", "about": "These values are gathered from the members' own records, and the series may have further members that aren't given here. A pair of members is compared in the methods that have both. The methods disagree on it if two put it in opposite orders, each by more than any stated margin, and it's otherwise too close to tell if one is within that margin. Signs are counted likewise. A percentage is null where the mean size is within the margin. Agreement between methods doesn't show that they're right.", "quantities": [{"quantity": "the barrier from the lowest earlier minimum on the surface to the saddle, in eV", "methods_and_checks": ["Plane-wave PAW DFT on slabs in the DFT code, with no zero-point terms. A learned potential proposed the structures, r²SCAN+rVV10 converged them, and any other method is a single point on those. This sort of step missed our check against measurements. Against 6 measured barriers to the desorption of H₂ from Si, Ge and diamond, and of HCl and HBr from Ge, with zero-point terms added and the lowest of our mechanisms for each, r²SCAN+rVV10 was off by 0.33 eV on average (15% of their mean size), and too high in 4. On the same structures the error was 0.34 eV (15%) in HSE06-D3(BJ), 0.43 eV (19%) in rev-vdW-DF2, 0.49 eV (21%) in RPBE. Of 8 differences over 0.3 eV between those cases, r²SCAN+rVV10 had the right sign in 8, and was off by 0.63 eV (39%) on average. Most of the references rest on desorption peaks with an assumed prefactor, and are uncertain by about 15%. The largest misses, on diamond, are each for one mechanism. RPBE has no dispersion term, so can put a state that dispersion binds, as it does a large adsorbed molecule, far too high. The methods' agreement is therefore also counted without it."], "members": [{"member": "Cl* + H* → HCl(g), at the two atoms of one dimer (Ge–Cl and Ge–H)", "r²SCAN+rVV10": 1.65, "HSE06-D3(BJ)": 1.66, "rev-vdW-DF2": 1.41, "RPBE": 1.44}, {"member": "H* + H* → H₂(g), at the two atoms of one dimer (Ge–H and Ge–H)", "note": "Its own record lists a doubt.", "r²SCAN+rVV10": 1.98, "HSE06-D3(BJ)": 1.97, "rev-vdW-DF2": 1.7, "RPBE": 1.73}], "agreement": {"margin": 0.03, "all methods but RPBE": {"on_each_member's_sign": {"agree": 2, "disagree": 0}, "on_each_pair's_order": {"agree": 1, "disagree": 0}}, "all methods": {"on_each_member's_sign": {"agree": 2, "disagree": 0}, "on_each_pair's_order": {"agree": 1, "disagree": 0}}, "HSE06-D3(BJ) against r²SCAN+rVV10": {"on_each_member's_sign": {"agree": 2, "disagree": 0}, "on_each_pair's_order": {"agree": 1, "disagree": 0}, "mean_difference": 0.0, "mean_absolute_difference_as_percent_of_the_mean_size": 0.6, "mean_absolute_difference_in_changes_between_members_as_percent_of_their_mean_size": 6.1}, "rev-vdW-DF2 against r²SCAN+rVV10": {"on_each_member's_sign": {"agree": 2, "disagree": 0}, "on_each_pair's_order": {"agree": 1, "disagree": 0}, "mean_difference": -0.26, "mean_absolute_difference_as_percent_of_the_mean_size": 14.3, "mean_absolute_difference_in_changes_between_members_as_percent_of_their_mean_size": 12.1}, "RPBE against r²SCAN+rVV10": {"on_each_member's_sign": {"agree": 2, "disagree": 0}, "on_each_pair's_order": {"agree": 1, "disagree": 0}, "mean_difference": -0.23, "mean_absolute_difference_as_percent_of_the_mean_size": 12.7, "mean_absolute_difference_in_changes_between_members_as_percent_of_their_mean_size": 12.1}}}, {"quantity": "the largest rise on the whole way from the reactants to the products, any desorption included, in eV", "methods_and_checks": ["Plane-wave PAW DFT on slabs in the DFT code, with no zero-point terms. A learned potential proposed the structures, r²SCAN+rVV10 converged them, and any other method is a single point on those. This sort of step missed our check against measurements. Against 6 measured barriers to the desorption of H₂ from Si, Ge and diamond, and of HCl and HBr from Ge, with zero-point terms added and the lowest of our mechanisms for each, r²SCAN+rVV10 was off by 0.33 eV on average (15% of their mean size), and too high in 4. On the same structures the error was 0.34 eV (15%) in HSE06-D3(BJ), 0.43 eV (19%) in rev-vdW-DF2, 0.49 eV (21%) in RPBE. Of 8 differences over 0.3 eV between those cases, r²SCAN+rVV10 had the right sign in 8, and was off by 0.63 eV (39%) on average. Most of the references rest on desorption peaks with an assumed prefactor, and are uncertain by about 15%. The largest misses, on diamond, are each for one mechanism. RPBE has no dispersion term, so can put a state that dispersion binds, as it does a large adsorbed molecule, far too high. The methods' agreement is therefore also counted without it."], "members": [{"member": "Cl* + H* → HCl(g), at the two atoms of one dimer (Ge–Cl and Ge–H)", "r²SCAN+rVV10": 1.91, "HSE06-D3(BJ)": 1.87, "rev-vdW-DF2": 1.56, "RPBE": 1.44}, {"member": "H* + H* → H₂(g), at the two atoms of one dimer (Ge–H and Ge–H)", "note": "Its own record lists a doubt.", "r²SCAN+rVV10": 1.98, "HSE06-D3(BJ)": 1.97, "rev-vdW-DF2": 1.7, "RPBE": 1.73}], "agreement": {"margin": 0.03, "all methods but RPBE": {"on_each_member's_sign": {"agree": 2, "disagree": 0}, "on_each_pair's_order": {"agree": 1, "disagree": 0}}, "all methods": {"on_each_member's_sign": {"agree": 2, "disagree": 0}, "on_each_pair's_order": {"agree": 1, "disagree": 0}}, "HSE06-D3(BJ) against r²SCAN+rVV10": {"on_each_member's_sign": {"agree": 2, "disagree": 0}, "on_each_pair's_order": {"agree": 1, "disagree": 0}, "mean_difference": -0.025, "mean_absolute_difference_as_percent_of_the_mean_size": 1.3, "mean_absolute_difference_in_changes_between_members_as_percent_of_their_mean_size": 42.9}, "rev-vdW-DF2 against r²SCAN+rVV10": {"on_each_member's_sign": {"agree": 2, "disagree": 0}, "on_each_pair's_order": {"agree": 1, "disagree": 0}, "mean_difference": -0.315, "mean_absolute_difference_as_percent_of_the_mean_size": 16.2, "mean_absolute_difference_in_changes_between_members_as_percent_of_their_mean_size": 100.0}, "RPBE against r²SCAN+rVV10": {"on_each_member's_sign": {"agree": 2, "disagree": 0}, "on_each_pair's_order": {"agree": 1, "disagree": 0}, "mean_difference": -0.36, "mean_absolute_difference_as_percent_of_the_mean_size": 18.5, "mean_absolute_difference_in_changes_between_members_as_percent_of_their_mean_size": 314.3}}}, {"quantity": "the reaction energy, in eV", "methods_and_checks": ["Plane-wave PAW DFT on slabs in the DFT code, with no zero-point terms. A learned potential proposed the structures, r²SCAN+rVV10 converged them, and any other method is a single point on those. This sort of step missed our check against measurements. Against 6 measured barriers to the desorption of H₂ from Si, Ge and diamond, and of HCl and HBr from Ge, with zero-point terms added and the lowest of our mechanisms for each, r²SCAN+rVV10 was off by 0.33 eV on average (15% of their mean size), and too high in 4. On the same structures the error was 0.34 eV (15%) in HSE06-D3(BJ), 0.43 eV (19%) in rev-vdW-DF2, 0.49 eV (21%) in RPBE. Of 8 differences over 0.3 eV between those cases, r²SCAN+rVV10 had the right sign in 8, and was off by 0.63 eV (39%) on average. Most of the references rest on desorption peaks with an assumed prefactor, and are uncertain by about 15%. The largest misses, on diamond, are each for one mechanism. RPBE has no dispersion term, so can put a state that dispersion binds, as it does a large adsorbed molecule, far too high. The methods' agreement is therefore also counted without it."], "members": [{"member": "Cl* + H* → HCl(g), at the two atoms of one dimer (Ge–Cl and Ge–H)", "r²SCAN+rVV10": 1.91, "HSE06-D3(BJ)": 1.87, "rev-vdW-DF2": 1.56, "RPBE": 1.22}, {"member": "H* + H* → H₂(g), at the two atoms of one dimer (Ge–H and Ge–H)", "note": "Its own record lists a doubt.", "r²SCAN+rVV10": 1.2, "HSE06-D3(BJ)": 1.17, "rev-vdW-DF2": 0.79, "RPBE": 0.64}], "agreement": {"margin": 0.03, "all methods but RPBE": {"on_each_member's_sign": {"agree": 2, "disagree": 0}, "on_each_pair's_order": {"agree": 1, "disagree": 0}}, "all methods": {"on_each_member's_sign": {"agree": 2, "disagree": 0}, "on_each_pair's_order": {"agree": 1, "disagree": 0}}, "HSE06-D3(BJ) against r²SCAN+rVV10": {"on_each_member's_sign": {"agree": 2, "disagree": 0}, "on_each_pair's_order": {"agree": 1, "disagree": 0}, "mean_difference": -0.035, "mean_absolute_difference_as_percent_of_the_mean_size": 2.3, "mean_absolute_difference_in_changes_between_members_as_percent_of_their_mean_size": 1.4}, "rev-vdW-DF2 against r²SCAN+rVV10": {"on_each_member's_sign": {"agree": 2, "disagree": 0}, "on_each_pair's_order": {"agree": 1, "disagree": 0}, "mean_difference": -0.38, "mean_absolute_difference_as_percent_of_the_mean_size": 24.4, "mean_absolute_difference_in_changes_between_members_as_percent_of_their_mean_size": 8.5}, "RPBE against r²SCAN+rVV10": {"on_each_member's_sign": {"agree": 2, "disagree": 0}, "on_each_pair's_order": {"agree": 1, "disagree": 0}, "mean_difference": -0.625, "mean_absolute_difference_as_percent_of_the_mean_size": 40.2, "mean_absolute_difference_in_changes_between_members_as_percent_of_their_mean_size": 18.3}}}]}